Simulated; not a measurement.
{"formula": "C8H16Cl2N2OPtS", "space_group": "P-1", "property": "electric field gradients and quadrupole couplings", "method": {"name": "r²SCAN+rVV10", "program": "dft", "known_error": "In our tests on 74 crystals, 83 quadrupole couplings of various elements lay typically 10% from the measured ones, and within 25% four times in five, though small ones can be far off."}, "notes": ["The gradients are for atoms at rest. Vzz is the tensor's principal value of largest size. A coupling is the size of eQVzz/h, for the isotope's tabulated quadrupole moment Q (Stone, IAEA, INDC(NDS)-0833, 2021). A site's number counts its element's sites in the structure's order.", "Spin–orbit coupling is left out, which can move the gradients at and beside Pt. In our tests it moved some heavy elements' by next to nothing, and Bi's in Bi₂Se₃ by over half.", "Our tests had no ²H, and no ¹⁴N in a molecule. Where water or a CH₃, NH₃ or NH₄ group turns, a measured coupling is an average, and can be far smaller.", "The remaining notes are on the crystal's structure and ground state.", "In a crystal of molecules, the gap in r²SCAN+rVV10 was typically 35 to 45% narrower than by G₀W₀ in our tests."], "caution": "Some of these results are doubtful; see the notes after them.", "structure": {"cell": {"a": 7.733, "b": 8.203, "c": 9.861, "alpha": 85.83, "beta": 86.23, "gamma": 83.37}, "sites": [["N", "2i", 0.2314, 0.2171, 0.2077], ["N", "2i", 0.2282, 0.0741, 0.4349], ["H", "2i", 0.0254, 0.3973, 0.1649], ["H", "2i", 0.0839, 0.6381, 0.506], ["H", "2i", 0.1239, 0.1084, 0.0507], ["H", "2i", 0.1649, 0.4449, 0.2895], ["H", "2i", 0.1425, 0.3878, 0.9163], ["H", "2i", 0.1688, 0.5603, 0.667], ["H", "2i", 0.2055, 0.6067, 0.0649], ["H", "2i", 0.2603, 0.4718, 0.5136], ["H", "2i", 0.2833, 0.7855, 0.315], ["H", "2i", 0.3184, 0.001, 0.112], ["H", "2i", 0.3457, 0.4561, 0.8673], ["H", "2i", 0.3601, 0.147, 0.8813], ["H", "2i", 0.3984, 0.4842, 0.1128], ["H", "2i", 0.4577, 0.6211, 0.3379], ["H", "2i", 0.4919, 0.2129, 0.0038], ["H", "2i", 0.4996, 0.8319, 0.3462], ["Pt", "2i", 0.2232, 0.9603, 0.617], ["C", "2i", 0.1613, 0.3921, 0.1916], ["C", "2i", 0.1988, 0.5834, 0.5585], ["C", "2i", 0.2267, 0.1415, 0.3272], ["C", "2i", 0.2533, 0.1227, 0.084], ["C", "2i", 0.2666, 0.4801, 0.08], ["C", "2i", 0.2747, 0.3903, 0.9493], ["C", "2i", 0.358, 0.2137, 0.9734], ["C", "2i", 0.4037, 0.7439, 0.3652], ["O", "2i", 0.489, 0.3485, 0.3893], ["S", "2i", 0.3544, 0.7277, 0.544], ["Cl", "2i", 0.0711, 0.1988, 0.7018], ["Cl", "2i", 0.2172, 0.834, 0.832]], "relaxed_in": "r²SCAN+rVV10", "starting_structure": "a measured one from the Crystallography Open Database"}, "values": {"sites": {"N1": {"Vzz_1e21_V_per_m2": -10.9, "asymmetry": 0.23, "isotope": "14N", "quadrupole_coupling_size_MHz": 5.37, "highest_NQR_line_MHz": 4.33}, "N2": {"Vzz_1e21_V_per_m2": 3.78, "asymmetry": 0.97, "isotope": "14N", "quadrupole_coupling_size_MHz": 1.87, "highest_NQR_line_MHz": 1.86}, "H1": {"Vzz_1e21_V_per_m2": 2.61, "asymmetry": 0.04, "isotope": "2H", "quadrupole_coupling_size_MHz": 0.18, "highest_NQR_line_MHz": 0.137}, "H2": {"Vzz_1e21_V_per_m2": 2.64, "asymmetry": 0.04, "isotope": "2H", "quadrupole_coupling_size_MHz": 0.182, "highest_NQR_line_MHz": 0.139}, "H3": {"Vzz_1e21_V_per_m2": 2.6, "asymmetry": 0.05, "isotope": "2H", "quadrupole_coupling_size_MHz": 0.18, "highest_NQR_line_MHz": 0.137}, "H4": {"Vzz_1e21_V_per_m2": 2.76, "asymmetry": 0.07, "isotope": "2H", "quadrupole_coupling_size_MHz": 0.191, "highest_NQR_line_MHz": 0.147}, "H5": {"Vzz_1e21_V_per_m2": 2.71, "asymmetry": 0.01, "isotope": "2H", "quadrupole_coupling_size_MHz": 0.187, "highest_NQR_line_MHz": 0.141}, "H6": {"Vzz_1e21_V_per_m2": 2.8, "asymmetry": 0.03, "isotope": "2H", "quadrupole_coupling_size_MHz": 0.193, "highest_NQR_line_MHz": 0.147}, "H7": {"Vzz_1e21_V_per_m2": 2.72, "asymmetry": 0.01, "isotope": "2H", "quadrupole_coupling_size_MHz": 0.188, "highest_NQR_line_MHz": 0.142}, "H8": {"Vzz_1e21_V_per_m2": 2.66, "asymmetry": 0.03, "isotope": "2H", "quadrupole_coupling_size_MHz": 0.184, "highest_NQR_line_MHz": 0.139}, "H9": {"Vzz_1e21_V_per_m2": 2.68, "asymmetry": 0.03, "isotope": "2H", "quadrupole_coupling_size_MHz": 0.185, "highest_NQR_line_MHz": 0.14}, "H10": {"Vzz_1e21_V_per_m2": 2.76, "asymmetry": 0.08, "isotope": "2H", "quadrupole_coupling_size_MHz": 0.191, "highest_NQR_line_MHz": 0.147}, "H11": {"Vzz_1e21_V_per_m2": 2.77, "asymmetry": 0.01, "isotope": "2H", "quadrupole_coupling_size_MHz": 0.191, "highest_NQR_line_MHz": 0.144}, "H12": {"Vzz_1e21_V_per_m2": 2.75, "asymmetry": 0.02, "isotope": "2H", "quadrupole_coupling_size_MHz": 0.19, "highest_NQR_line_MHz": 0.144}, "H13": {"Vzz_1e21_V_per_m2": 2.74, "asymmetry": 0.02, "isotope": "2H", "quadrupole_coupling_size_MHz": 0.189, "highest_NQR_line_MHz": 0.143}, "H14": {"Vzz_1e21_V_per_m2": 2.66, "asymmetry": 0.03, "isotope": "2H", "quadrupole_coupling_size_MHz": 0.184, "highest_NQR_line_MHz": 0.139}, "H15": {"Vzz_1e21_V_per_m2": 2.67, "asymmetry": 0.02, "isotope": "2H", "quadrupole_coupling_size_MHz": 0.184, "highest_NQR_line_MHz": 0.139}, "H16": {"Vzz_1e21_V_per_m2": 2.71, "asymmetry": 0.05, "isotope": "2H", "quadrupole_coupling_size_MHz": 0.187, "highest_NQR_line_MHz": 0.142}, "Pt": {"Vzz_1e21_V_per_m2": null}, "C1": {"Vzz_1e21_V_per_m2": 3.79, "asymmetry": 0.07}, "C2": {"Vzz_1e21_V_per_m2": 2.62, "asymmetry": 0.06}, "C3": {"Vzz_1e21_V_per_m2": -2.14, "asymmetry": 0.17}, "C4": {"Vzz_1e21_V_per_m2": 4.04, "asymmetry": 0.15}, "C5": {"Vzz_1e21_V_per_m2": 0.68, "asymmetry": 0.82}, "C6": {"Vzz_1e21_V_per_m2": -0.53, "asymmetry": 0.5}, "C7": {"Vzz_1e21_V_per_m2": -0.78, "asymmetry": 0.9}, "C8": {"Vzz_1e21_V_per_m2": 2.62, "asymmetry": 0.12}, "O": {"Vzz_1e21_V_per_m2": 15.1, "asymmetry": 0.04, "isotope": "17O", "quadrupole_coupling_size_MHz": 9.34, "highest_NQR_line_MHz": 2.8}, "S": {"Vzz_1e21_V_per_m2": -7.94, "asymmetry": 0.6, "isotope": "33S", "quadrupole_coupling_size_MHz": 13.3, "highest_NQR_line_MHz": 7.05}, "Cl1": {"Vzz_1e21_V_per_m2": 19.4, "asymmetry": 0.17, "Vzz_axis": "towards a neighbouring Pt", "isotope": "35Cl", "quadrupole_coupling_size_MHz": 38.3, "highest_NQR_line_MHz": 19.2}, "Cl2": {"Vzz_1e21_V_per_m2": 23.1, "asymmetry": 0.16, "Vzz_axis": "towards a neighbouring Pt", "isotope": "35Cl", "quadrupole_coupling_size_MHz": 45.6, "highest_NQR_line_MHz": 22.9}}}, "ground_state": {"method": "r²SCAN+rVV10", "program": "dft", "energy_above_hull_meV_per_atom": 242, "magnetic_order": "none"}, "notes_on_the_results": {"notes": ["In 10²¹ V/m², Vzz comes out as −8.6 (asymmetry 0.61) at Pt. That isn't given as a value, since it's what is left of large parts that cancel, on which our codes have disagreed.", "By Löwdin's projections, Cl1's p orbital along the axis of Vzz holds 1.64 electrons, and the two across it 1.96 each on average; Cl2's p orbital along the axis of Vzz holds 1.58 electrons, and the two across it 1.96 each on average. These counts move charge from anions to cations, so they compare only between sites with like neighbours, and to about 0.03 electron. In our tests such counts followed large changes of a gradient, but not always those of about 10%.", "Where the asymmetry is near 1, Vzz's sign and axis say little."]}, "run_times": {"this_property": ["r²SCAN+rVV10 single point with electric field gradients (62 atoms, 72 k-points): 27 s on 16 vCPUs (AMD EPYC).", "r²SCAN+rVV10 single point (62 atoms, 72 k-points): 46 s on 16 vCPUs (AMD EPYC).", "Together these used 19 vCPU-minutes."]}}